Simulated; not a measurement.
{"formula": "Ag2InGaS4", "space_group": "I-4", "property": "second-order optical susceptibility", "method": {"name": "r²SCAN perturbation theory to third order, for the electrons at low frequency with the ions held", "program": "The DFT code, with our own scripts for the figures over directions", "known_error": "In our tests on CdTe, ZnGeP₂, GaAs and ZnO, whose gaps in r²SCAN are under 1.5 eV, the largest entries were 1.2, 1.2, 1.35 and 3.2 times those measured with infrared light (ZnO's by Zu et al., arXiv:2304.14532), and a smaller entry was far rougher."}, "notes": ["The response has local fields but no excitons, and keeps r²SCAN's own gap, which is about 1.2 eV on its k-mesh, though a mesh can miss the band edges.", "d is half of χ⁽²⁾, in Voigt's notation with x, y and z along a, b and c. Symmetry, and Kleinman's at low frequency, gives the entries that aren't listed, and all change sign in the inverted crystal.", "A powder's d is Kurtz and Perry's root mean square over orientations, which ignores phase matching. The largest d is a size, without its sign.", "The remaining notes are on the crystal's structure and ground state.", "r²SCAN puts Cu's and Ag's filled d levels too high, so such a compound's gap is typically 0.6 to 1.1 eV too narrow, and can close."], "structure": {"cell": {"a": 5.824, "c": 10.872}, "sites": [["Ag", "2a", 0, 0, 0], ["Ag", "2c", 0, 0.5, 0.25], ["In", "2b", 0, 0, 0.5], ["Ga", "2d", 0, 0.5, 0.75], ["S", "8g", 0.2244, 0.2653, 0.6316]], "relaxed_in": "r²SCAN", "starting_structure": "a calculated one from the Materials Project"}, "values": {"powder_d_pm_per_V": 16.3, "largest_d_with_pump_and_harmonic_polarised_alike_pm_per_V": 22.3, "light_polarised_for_that_d": "at θ = 55° from z and φ = −26° from x", "d_pm_per_V": {"d14": 15.2, "d31": -11.9}, "refractive_indices_for_light_polarised": {"across c": 2.54, "along c": 2.509}, "miller_ratio_pm_per_V": 0.104}, "ground_state": {"method": "r²SCAN", "program": "dft", "energy_above_hull_meV_per_atom": 0, "magnetic_order": "none"}, "notes_on_the_results": {"notes": ["Miller's ratio is the powder's d over the cube of the mean linear susceptibility. The run bounds its own numerical error at 0.19 pm/V in an entry of d."]}, "run_times": {"this_property": ["r²SCAN DFPT Raman tensors and χ⁽²⁾ with their ground state (8 atoms, 4×4×4 k-mesh, 8×8×8 k-mesh for the field's response in a reduced basis): 21 min on 16 vCPUs (Intel Xeon)."]}}